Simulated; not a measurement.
{"step": "Hf(NH3)I4* → HfI4* + NH3*", "face": "HfN(100)", "about": "Part of a network of reactions for the thermal atomic layer deposition of HfN on itself. The slab was cut from the crystal at rev-vdW-DF2's lattice (a = 4.529 Å), and is 6.9 Å thick, with its lowest 50% of atoms held and Hf and N outermost. In rev-vdW-DF2 it had the lowest surface energy of 6 endings with the film's own formula, of 6 low-index faces that aren't polar, each in its smallest cell. In rev-vdW-DF2's tests of this slab with Cl, CO and an adatom, a finer k-mesh than the energies' moved an energy of adsorption by up to 0.02 eV (1.1%), a wider cell (where the site was the same) by 0.01 eV (0.6%), and more held layers by 0.07 eV (3.0%), where the percentages are of those energies' mean size. Its low work function can bring the program's warning of density in the vacuum, but 7.5 Å more vacuum moved the energies of NH₃, NH₂ and Br by at most 0.001 eV (0.1% of their binding). Vibrations are taken on a rigid slab, so by the reduced mass the stretch of a bond to one of its N, other than H's, can be a quarter or more too low.", "method": "Plane-wave PAW DFT in our DFT code. rev-vdW-DF2 made the structures and vibrations, from starts that learned potentials proposed, and r²SCAN+rVV10, optB88-vdW and RPBE are single points on those structures. optB88-vdW is close kin to rev-vdW-DF2, so their agreement shows little, and RPBE has no dispersion, so it binds large fragments too weakly. A star marks what is adsorbed. Each fragment is alone in its cell on a clean face, where a film that grows is crowded and rough. Energies are electronic, with no zero-point energy unless they say so. The slab is Hf40N40, with its lowest 40 atoms held, in a cell of 1.03 nm² by 27.5 Å, with a dipole correction. Its k-mesh is 2×2 shifted for structures and 3×3 for energies, which are extrapolated from a Gaussian smearing of 0.2 eV. Each energy had a search for lower electronic states. rev-vdW-DF2's also tested for a magnet, and the other methods have spin only where it found one. Wavenumbers are with the slab held still, so by the reduced mass the stretch of a bond to one of its atoms is too low, by up to about half where that atom is much the lighter. Reactants and products are each at their lowest found, and apart, from runs that aren't among those timed here. For a metal complex that any cycle doses, a whole silane, H2, O2, O3 and N2O, that is only among the forms in which it lands from the gas. Atoms count as bonded within 1.22 times the sum of their covalent radii plus 0.1 Å, and hollows of different stacking aren't told apart.", "search": "The learned potential PET-MAD began 18 scans and 40 guesses with the bonds half made, and refined the lowest, which it also tried at 24 other places. Another learned potential climbed from 32 copies of the lowest tops. DFT tried 1 of the lowest paths, and a lower one may exist. Moves between sites and conformers are taken to be faster than the step. One calculator jumped between all these structures, which is the likely cause of any warning on its trajectory's energy.", "known_errors": ["Against 15 barriers of small molecules on Ru, Rh, Ir and NiAl, derived from measurements (three are those of functionals that match molecular beams, one of them RPBE), the mean absolute error was 0.41 eV (46% of the mean size) in rev-vdW-DF2, 0.50 (55%) in r²SCAN+rVV10, 0.35 (39%) in optB88-vdW and 0.16 (18%) in RPBE. On average rev-vdW-DF2 put the 7 from the gas 0.56 eV (77%) too low, the 5 splittings on the surface 0.29 eV (31%) too low and the 3 recombinations 0.28 eV (22%) too high. In rev-vdW-DF2, 29 differences between them of over 0.2 eV (0.87 on average) were 58% off, and 86% had the right sign. So rev-vdW-DF2 missed our pass mark (0.2 eV and 25%, with differences under 50% off and 85% right in sign). RPBE met it. Trends between faces are barely tested. No measured case had a halogen, a precursor or a large ligand, or was on Mo or a silicide.", "In all 26 whole reactions that were checked against tabulated enthalpies (of metal halides, carbonyls and RuO₄), all four methods put the way from the gaseous precursor to the film too far uphill, by a mean 1.6 to 1.9 eV a molecule (47% to 57% of the mean size). Their spread doesn't show this error, and how it's shared among the steps is unknown.", "A random 162 steps were searched again on PET-MAD alone, about three times as hard and from another seed. In rev-vdW-DF2 its top was over 0.1 eV lower (about 14% of a typical barrier) in 24, and that much higher in 11. Only 10 of the lower ones were converged saddles that lead to the products, and those were at most 0.5 eV lower.", "As a test of the program alone, VASP made r²SCAN+rVV10 single points on the same structures for 1099 steps of smaller fragments without spin. Its barriers differed from our DFT code's by a mean 0.004 eV (0.6% of their mean size), and by at most 0.03."], "outcome": "On the lowest proposed path DFT couldn't converge this step's saddle, so the barrier is only an estimate, which may be too high or too low. The top is no stationary point: DFT relaxed it with its reacting coordinates held where PET-MAD's path was highest, and with springs on any other bond within the adsorbate that was about to part. ", "reaction_energy_eV": {"rev-vdW-DF2": -0.07, "r²SCAN+rVV10": -0.05, "optB88-vdW": -0.07, "RPBE": -0.01, "range": "0.06 eV, of values near zero (0.02 eV without RPBE)", "signs": "too near zero to tell"}, "in_rev-vdW-DF2": {"apart": {"Hf(NH3)I4*": "Hf to 4 Hf and 1 N; I to 1 Hf (×4)", "HfI4*": "Hf to 4 Hf and 1 N; I to 1 Hf (×4)", "NH3*": "N to 1 Hf"}, "at_the_top": {"bonds_to_the_slab_Å": {"Hf1–N(s)": [2.17], "Hf1–Hf(s)": [3.19, 3.19, 3.21, 3.21], "I2–Hf(s)": [2.96], "I3–Hf(s)": [2.94], "I4–Hf(s)": [2.96], "I5–Hf(s)": [2.95]}, "own_bonds_Å": {"Hf1–I2": 2.88, "Hf1–I3": 2.88, "Hf1–I4": 2.88, "Hf1–I5": 2.88, "N6–H7": 1.02, "N6–H8": 1.02, "N6–H9": 1.02}, "bader_charge_e": -0.86, "bader_charges_e": {"Hf1": 1.51, "I2": -0.6, "I3": -0.58, "I4": -0.6, "I5": -0.59, "N6": -1.01, "H7": 0.33, "H8": 0.33, "H9": 0.33}, "work_function_eV": {"clean": 2.87, "with_it": 3.4}, "d_band_centre_of_the_bonded_atoms_when_clean_eV": 1.44, "largest_move_of_a_slab_atom_Å": 0.15, "wavenumbers_cm-1": "31i 25 30 34 36 64 68 69 75 81 83 91 95 99 101 115 117 148 155 158 164 1031 1613 1615 3351 3472 3473", "structure_Å": "Hf1 0.00 0.00 2.22; I2 -2.51 1.25 2.91; I3 1.24 2.51 2.89; I4 -1.25 -2.50 2.91; I5 2.50 -1.27 2.89; N6 2.31 0.58 6.02; H7 2.34 1.19 6.84; H8 2.55 -0.35 6.35; H9 3.07 0.88 5.41; Hf(s) 1.01 2.05 -0.01; Hf(s) 2.03 -1.03 -0.01; Hf(s) -2.07 1.03 -0.01; Hf(s) -1.05 -2.05 -0.01; N(s) -0.02 0.00 0.05"}}, "run_times": ["a search for a fragment's poses with the learned potential PET-MAD (89 atoms): 612 s on 16 vCPUs (Intel Xeon).", "a search for a step's saddles with the learned potential PET-MAD (89 atoms): 1,212 s on 16 vCPUs (Intel Xeon).", "rev-vdW-DF2 search for a saddle and its ends in our DFT code, with the learned potential PET-MAD choosing the steps (89 atoms): 1,976 s on 16 vCPUs (AMD EPYC).", "rev-vdW-DF2 relaxation of a slab in our DFT code (80 atoms): 41 s on 16 vCPUs (AMD EPYC).", "rev-vdW-DF2 single point on a slab in our DFT code, with a search for lower electronic states, 3 runs (80 to 89 atoms): 36 to 578 s each on 16 vCPUs (AMD EPYC, Intel Xeon).", "r²SCAN+rVV10 single point on a slab in our DFT code, with a search for lower electronic states, 2 runs (80 to 89 atoms): 328 to 773 s each on 16 vCPUs (Intel Xeon).", "optB88-vdW single point on a slab in our DFT code, with a search for lower electronic states, 2 runs (80 to 89 atoms): 98 to 99 s each on 16 vCPUs (AMD EPYC, Intel Xeon).", "RPBE single point on a slab in our DFT code, with a search for lower electronic states, 2 runs (80 to 89 atoms): 60 to 116 s each on 16 vCPUs (AMD EPYC, Intel Xeon).", "searches for saddles and their ends with a learned potential, and not DFT (89 atoms): 55 s on one shared H100.", "rev-vdW-DF2 force constants of an adsorbate by finite differences in our DFT code, 2 runs (89 atoms): 966 to 1,633 s each on 16 vCPUs (Intel Xeon)."]}